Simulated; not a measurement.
{"formula": "SrMo3(BO3)4", "space_group": "P1", "property": "electric field gradients and quadrupole couplings", "method": {"name": "r²SCAN+U (U = 2.7 eV on Mo)", "program": "dft", "known_error": "In our tests on 74 crystals, none a known magnet or with a U, 83 quadrupole couplings lay typically 10% from the measured ones, but small ones can be far off, and in four salts with nearly degenerate d orbitals Fe's Mössbauer splittings were mostly 1.6 to 3 times too large."}, "notes": ["The gradients are for atoms at rest. Vzz is the tensor's principal value of largest size. A coupling is the size of eQVzz/h, for the isotope's tabulated quadrupole moment Q (Stone, IAEA, INDC(NDS)-0833, 2021). A site's number counts its element's sites in the structure's order.", "The gradients are those of the magnetic state, whose order, uneven filling of the orbitals or slight distortion can give a site a gradient or an asymmetry that the structure's symmetry forbids. Where it makes a site's atoms differ, the largest is given. An NQR line leaves out the hyperfine field of that order, which would split it.", "The remaining notes are on the crystal's structure and ground state.", "The gap in r²SCAN+U may be too narrow, but a U on Mo or W can also open a gap in a crystal that is really a metal.", "r²SCAN+U can choose the wrong magnetic order, or give one to a crystal that really has none.", "With a U, an order of the d orbitals can distort a crystal far more than it really does."], "caution": "Some of these results are doubtful; see the notes after them.", "values": {"sites": {"Sr": {"Vzz_1e21_V_per_m2": -5.57, "asymmetry": 0.71, "isotope": "87Sr", "quadrupole_coupling_size_MHz": 41.1, "highest_NQR_line_MHz": 6.56}, "Mo1": {"Vzz_1e21_V_per_m2": -4.71, "asymmetry": 0.37, "isotope": "95Mo", "quadrupole_coupling_size_MHz": 2.51, "highest_NQR_line_MHz": 0.733}, "Mo2": {"Vzz_1e21_V_per_m2": -5.08, "asymmetry": 0.15, "isotope": "95Mo", "quadrupole_coupling_size_MHz": 2.7, "highest_NQR_line_MHz": 0.807}, "Mo3": {"Vzz_1e21_V_per_m2": -12.0, "asymmetry": 0.23, "isotope": "95Mo", "quadrupole_coupling_size_MHz": 6.36, "highest_NQR_line_MHz": 1.89}, "B1": {"Vzz_1e21_V_per_m2": 2.63, "asymmetry": 0.33, "Vzz_axis": "at 87° to its shortest bond (to O)", "isotope": "11B", "quadrupole_coupling_size_MHz": 2.58, "highest_NQR_line_MHz": 1.32}, "B2": {"Vzz_1e21_V_per_m2": 2.63, "asymmetry": 0.32, "Vzz_axis": "at 87° to its shortest bond (to O)", "isotope": "11B", "quadrupole_coupling_size_MHz": 2.59, "highest_NQR_line_MHz": 1.32}, "B3": {"Vzz_1e21_V_per_m2": 2.8, "asymmetry": 0.07, "Vzz_axis": "at 90° to its shortest bond (to O)", "isotope": "11B", "quadrupole_coupling_size_MHz": 2.75, "highest_NQR_line_MHz": 1.38}, "B4": {"Vzz_1e21_V_per_m2": 2.74, "asymmetry": 0.18, "Vzz_axis": "at 88° to its shortest bond (to O)", "isotope": "11B", "quadrupole_coupling_size_MHz": 2.69, "highest_NQR_line_MHz": 1.35}, "O1": {"Vzz_1e21_V_per_m2": -6.79, "asymmetry": 0.9, "isotope": "17O", "quadrupole_coupling_size_MHz": 4.2, "highest_NQR_line_MHz": 1.13}, "O2": {"Vzz_1e21_V_per_m2": -7.07, "asymmetry": 0.61, "isotope": "17O", "quadrupole_coupling_size_MHz": 4.37, "highest_NQR_line_MHz": 1.24}, "O3": {"Vzz_1e21_V_per_m2": -7.55, "asymmetry": 0.96, "isotope": "17O", "quadrupole_coupling_size_MHz": 4.68, "highest_NQR_line_MHz": 1.25}, "O4": {"Vzz_1e21_V_per_m2": -8.65, "asymmetry": 0.46, "isotope": "17O", "quadrupole_coupling_size_MHz": 5.35, "highest_NQR_line_MHz": 1.55}, "O5": {"Vzz_1e21_V_per_m2": -6.71, "asymmetry": 0.9, "isotope": "17O", "quadrupole_coupling_size_MHz": 4.15, "highest_NQR_line_MHz": 1.12}, "O6": {"Vzz_1e21_V_per_m2": 5.74, "asymmetry": 0.84, "isotope": "17O", "quadrupole_coupling_size_MHz": 3.55, "highest_NQR_line_MHz": 0.965}, "O7": {"Vzz_1e21_V_per_m2": -8.54, "asymmetry": 0.61, "isotope": "17O", "quadrupole_coupling_size_MHz": 5.29, "highest_NQR_line_MHz": 1.49}, "O8": {"Vzz_1e21_V_per_m2": -7.56, "asymmetry": 0.96, "isotope": "17O", "quadrupole_coupling_size_MHz": 4.68, "highest_NQR_line_MHz": 1.25}, "O9": {"Vzz_1e21_V_per_m2": -8.66, "asymmetry": 0.58, "isotope": "17O", "quadrupole_coupling_size_MHz": 5.36, "highest_NQR_line_MHz": 1.52}, "O10": {"Vzz_1e21_V_per_m2": -6.64, "asymmetry": 0.91, "isotope": "17O", "quadrupole_coupling_size_MHz": 4.11, "highest_NQR_line_MHz": 1.1}, "O11": {"Vzz_1e21_V_per_m2": 5.56, "asymmetry": 0.88, "isotope": "17O", "quadrupole_coupling_size_MHz": 3.44, "highest_NQR_line_MHz": 0.929}, "O12": {"Vzz_1e21_V_per_m2": -6.64, "asymmetry": 0.93, "isotope": "17O", "quadrupole_coupling_size_MHz": 4.11, "highest_NQR_line_MHz": 1.1}}}, "structure": {"cell": {"a": 6.252, "b": 6.254, "c": 6.315, "alpha": 103.46, "beta": 102.97, "gamma": 103.09}, "sites": [["Sr", "1a", 0, 0, 0], ["Mo", "1a", 0.0044, 0.5495, 0.4474], ["Mo", "1a", 0.4509, 0.9985, 0.5551], ["Mo", "1a", 0.5583, 0.4411, 0.9992], ["B", "1a", 0.0598, 0.5001, 0.9404], ["B", "1a", 0.4995, 0.9401, 0.062], ["B", "1a", 0.5048, 0.4975, 0.4998], ["B", "1a", 0.9463, 0.0553, 0.5019], ["O", "1a", 0.0345, 0.6207, 0.7919], ["O", "1a", 0.0883, 0.9134, 0.5036], ["O", "1a", 0.2276, 0.3925, 0.9805], ["O", "1a", 0.3655, 0.6368, 0.5005], ["O", "1a", 0.3772, 0.965, 0.2103], ["O", "1a", 0.5114, 0.0912, 0.9268], ["O", "1a", 0.512, 0.364, 0.646], ["O", "1a", 0.6079, 0.7726, 0.0223], ["O", "1a", 0.6389, 0.4894, 0.3533], ["O", "1a", 0.8002, 0.039, 0.6316], ["O", "1a", 0.9076, 0.4884, 0.0762], ["O", "1a", 0.9646, 0.1997, 0.3716]], "relaxed_in": "r²SCAN+U (U = 2.7 eV on Mo)", "starting_structure": "a calculated one from the Alexandria database"}, "ground_state": {"method": "r²SCAN+U", "program": "dft", "energy_above_hull_meV_per_atom": 53, "magnetic_order": "antiferromagnetic"}, "notes_on_the_results": {"notes": ["By Löwdin's projections, B2's p orbital along the axis of Vzz holds 0.51 electrons, and the two across it 0.64 each on average; B3's p orbital along the axis of Vzz holds 0.49 electrons, and the two across it 0.63 each on average; B4's p orbital along the axis of Vzz holds 0.52 electrons, and the two across it 0.64 each on average. These counts move charge from anions to cations, so they compare only between sites with like neighbours, and to about 0.03 electron. In our tests an imbalance of under 0.2 electron followed the gradient poorly.", "Where the asymmetry is near 1, Vzz's sign and axis say little.", "The remaining notes are on the crystal's structure and ground state.", "The crystal's structure is within 0.1 Å of space group C2.", "The crystal's relaxation began in space group R32 with 20 atoms in the primitive cell, and didn't keep that symmetry.", "Against the structure on which the magnetic orders were first compared, the lowest one's relaxation shifts atoms by up to 0.11 Å.", "The electrons with a U may settle in several states, and this is the lowest that a search found in this cell.", "A U works against bonds between atoms of Mo or W, and favours moments in their place: in our tests with r²SCAN, it removed the pairs of MoO₂'s measured structure, and took the real La₂Mo₂O₇ from 9 to 67 meV per atom above the hull. Here such atoms have moments and lie near enough to bond, so those moments, the structure and any gap may be false, and the crystal may seem more stable than it is."]}, "run_times": {"this_property": ["r²SCAN+U single point with electric field gradients (40 atoms, 100 k-points, spin-polarised): 93 s on 16 vCPUs (AMD EPYC).", "r²SCAN+U single point (40 atoms, 100 k-points, spin-polarised): 2.4 min on 16 vCPUs (AMD EPYC).", "Together these used 63 vCPU-minutes."]}}